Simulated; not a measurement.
{"formula": "Cd2OS", "space_group": "I-42d", "property": "refractive index and optical absorption", "method": {"name": "r²SCAN by independent particles, moved to HSE06's gap, without excitons, local fields, phonons or spin–orbit coupling", "program": "dft", "known_error": "In our tests on 54 crystals with direct gaps over 1.2 eV, it missed the refractive index measured below the gap by 3% on average, while Abbe numbers were about a quarter too high, and absorption near the edge was often only half the measured."}, "notes": ["The onsets share the error of HSE06's gap. In our tests on 150 semiconductors to which it gave 1 to 4 eV, HSE06 missed the measured gap by 0.3 eV on average, and was up to about 1 eV too narrow in ionic ones.", "The remaining notes are on the crystal's structure and ground state.", "The gap of an oxide of Zn, Cd, In or tetravalent Sn in r²SCAN is often half the real one."], "caution": "Some of these results are doubtful; see the notes after them.", "values": {"refractive_index_at_long_wavelengths": 2.34, "electronic_permittivity": 5.45, "refractive_index_at_589_nm": 2.43, "refractive_index_at_589_nm_by_polarisation": {"across c": 2.46, "along c": 2.37}, "birefringence_at_long_wavelengths": 0.001, "birefringence_at_589_nm": 0.092, "abbe_number": null, "onset_of_direct_absorption_at_1_per_μm_eV": 1.38, "onset_above_band_gap_eV": 0.06, "onset_of_direct_absorption_at_10_per_μm_eV": 2.5, "direct_absorption_at_589_nm_per_μm": 7.9, "efficiency_of_an_ideal_solar_cell_0.5_μm_thick_by_direct_absorption_percent": 31.3}, "structure": {"cell": {"a": 5.477, "c": 10.806}, "sites": [["Cd", "8d", 0.1973, 0.25, 0.125], ["O", "4a", 0, 0, 0], ["S", "4b", 0, 0, 0.5]], "relaxed_in": "r²SCAN", "starting_structure": "a calculated one from the Alexandria database"}, "ground_state": {"method": "r²SCAN", "program": "dft", "energy_above_hull_meV_per_atom": 72, "magnetic_order": "none"}, "notes_on_the_results": {"notes": ["Every transition is moved up by 0.67 eV, which makes the least direct gap 1.32 eV, as in HSE06. That is also its band gap.", "The transition across r²SCAN's least direct gap, at Γ, is allowed: its Kane energy 2|p|²/m is 2.01 eV, as a mean over polarisations (0.00 across c and 6.0 along c).", "Some polarisation reaches 1 per μm at 1.33 eV, and at 1.48 eV all of them do, a spread of 0.15 eV. By axis, it is first reached at 1.48 eV across c and 1.33 eV along c.", "Up to 8 eV, the mean ε₂, smoothed, has peaks of 4.5 at 4.9 eV, 4.1 at 6.8 eV and 6.2 at 7.8 eV.", "Light of 589 nm lies above the direct gap, so the index there is the real part of a complex one, which we haven't tested and which can change fast with the wavelength. The mean index doesn't rise from 656 nm to 486, where it is 2.48 and 2.36, so it has no Abbe number.", "Sunlight (AM1.5G) offers 35.4 mA/cm² above the band gap of 1.32 eV, of which a film 500 nm thick on a mirror, with no reflection at its front, absorbs 33.2. With only the radiative loss of a perfect absorber with that gap, a film's efficiency would be 31.3%. That is as uncertain as the absorption near the edge.", "The shift exceeds the gap that it corrects, so the strength of the absorption near the edge is uncertain."]}, "run_times": {"this_property": ["HSE06 single point with band energies (8 atoms, 5×5×5 k-mesh, bands at 2 k-points): 46 s on 16 vCPUs (Intel Xeon).", "r²SCAN single point with independent-particle optics, 2 runs (8 atoms, 200 k-points): 11 s (1 k-point for the optics, 12 empty bands) and 3.1 min (32 empty bands) on 4 vCPUs (Intel Xeon).", "Together these used 25 vCPU-minutes."]}}